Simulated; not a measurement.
{"formula": "Ba2Ga6O11", "space_group": "Pnnm", "property": "large polarons", "method": {"name": "r²SCAN, by Fröhlich's model and Feynman's solution of it, from the band masses, the Born charges and the vibrations at Γ", "program": "dft", "known_error": "In our tests on six simple semiconductors and halides, the electrons' coupling lay within 20% of the value that follows from measurements in five (listed by Devreese, arXiv:cond-mat/0004497) and was half of it in CuCl (whose measured phonon we took from memory), and holes, edges of d or f bands and compounds of Pb, Bi or Po weren't tested."}, "notes": ["Masses are in electron masses, at the polar phonons' energy from each band edge, and α is the Fröhlich coupling. The model leaves out short-range forces, which can trap a carrier whatever its α.", "Here k is in the reciprocal vectors of the cell that is given.", "The remaining notes are on the crystal's structure and ground state.", "The gap in r²SCAN is typically 20 to 30% too narrow, by our tests."], "values": {"electron_frohlich_coupling": 2.15, "electron_polaron_binding_meV": 109, "electron_polaron_mass_m_e": 0.52, "hole_frohlich_coupling": null, "hole_polaron_binding_meV": null, "hole_polaron_mass_m_e": null, "mean_longitudinal_polar_phonon_meV": 49}, "structure": {"cell": {"a": 5.096, "b": 22.998, "c": 8.805}, "sites": [["Ba", "4g", 0.0335, 0.155, 0], ["Ba", "4g", 0.3936, 0.6402, 0], ["Ga", "2a", 0, 0, 0], ["Ga", "2c", 0, 0.5, 0], ["Ga", "4e", 0, 0, 0.3328], ["Ga", "8h", 0.0103, 0.4272, 0.3207], ["Ga", "8h", 0.1137, 0.2868, 0.2058], ["O", "4g", 0.0605, 0.2989, 0], ["O", "4g", 0.3275, 0.0546, 0], ["O", "4g", 0.3279, 0.456, 0], ["O", "8h", 0.0063, 0.6529, 0.3208], ["O", "8h", 0.0278, 0.7835, 0.2632], ["O", "8h", 0.1442, 0.951, 0.1633], ["O", "8h", 0.1777, 0.548, 0.1576]], "relaxed_in": "r²SCAN", "starting_structure": "a calculated one from the Materials Project"}, "ground_state": {"method": "r²SCAN", "program": "dft", "energy_above_hull_meV_per_atom": 0, "magnetic_order": "none"}, "notes_on_the_results": {"notes": ["ε∞ is 3.47 and ε₀ is 12.4, and 1/ε∞ − 1/ε₀, as a mean over directions, is 0.208. The longitudinal polar modes that screen most lie between 15 and 95 meV. One mean stands for them only roughly.", "Electrons, at Γ: the conductivity mass is 0.34, and α uses ⟨√m⟩² = 0.34. Summed over the polar modes, α is 2.15, and with a mean phonon of 49 meV the length √(ħ/2mω) is 15.0 Å. The polaron is bound by 109 meV, and its mass is 0.52.", "Holes, at a point near k = (0.17, 0, 0.5): by our interpolation, one of their bands is flat, or curves the other way, in some direction, so no mass is given, and the model isn't applied.", "Each band within 0.12 eV of an edge is calculated out to 0.4 Å⁻¹ from it, and interpolated smoothly between the calculated directions. The conductivity mass is from the carriers' mean squared speed in those bands, by Boltzmann's weights. Their kT is set to two fifths of the phonons' energy, so that a parabolic band's current would be carried at that energy.", "For the coupling and the range of masses, a band is taken as a parabola in each direction, which understates α and the polaron's mass where it flattens further out. Where it doesn't reach the phonons' energy, the parabola is fitted where it comes nearest to that, and is rough. In the coupling, a split-off band counts by its Boltzmann factor at 300 K, or is left out if it's over 0.04 eV away and flat in some direction. A polaron's mass is the conductivity mass times the factor that Feynman's whole solution gives for the ellipsoid that best fits its band."]}, "run_times": {"this_property": ["r²SCAN DFPT Γ-point phonons, permittivity and Born charges with their ground state (76 atoms, 15 k-points, further k-points of its own for the field's response): 10 min on 16 vCPUs (AMD EPYC).", "r²SCAN single point with band energies, 3 runs (76 atoms, 15 k-points): from 38 s (bands at 10 k-points) to 90 s (bands at 98 k-points) on 16 vCPUs (Intel Xeon), summing to 3.1 min.", "r²SCAN single point with band energies (76 atoms, 15 k-points, bands at 169 k-points): 3.4 min on 16 vCPUs (Intel Xeon).", "Together these used 4.4 vCPU-hours."]}}